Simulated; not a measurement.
{"formula": "Ba6Y3Cu9O20", "space_group": "P-1", "property": "orbital make-up of the electronic states", "method": {"name": "r²SCAN, with Löwdin's projections of the states", "program": "our DFT code", "known_error": "In our tests on 61 crystals, our DFT code and VASP agreed within 0.05 eV on a centre and 1 point on a share nine times in ten, but another choice of orbitals often changes a share by 10 to 60% of itself, and typically moves a centre by 0.1 eV, or by 0.3 for an early metal's d and 0.7 for a metal's p."}, "notes": ["Our DFT code projects the states on free atoms' orbitals, made orthogonal by Löwdin's method, and our own script averages over energy, so counts and shares are approximate.", "A shell's centre is the mean energy of the middle 80% of its filled states, over all its element's atoms, and its marks are the means around their 10% and 90% points. Its count includes its share of the bonds, so a formally empty shell has one too.", "What a shell has below the lowest energy that is counted, as in the 2s bands of N, O and F, is left out, so its count can be short.", "Energies are from the Fermi level, and states are counted down to −12 eV, or −17 for Ba 5p. A shell may have gaps between its marks, so its centre is a mean and needn't be a level. Weight in a distant band can pull a mark far out, and the centre too.", "Densities of states are of both spins, and are converged to about 5%, except beside narrow peaks and in dips. Those at the Fermi level are averaged over about 0.1 eV, so beside a steep edge they take in its tail.", "The rest of the states lies in shells that aren't named, such as most elements' outer s, or in no orbital, as between the atoms. Most metals' empty p shells aren't projected on, so their neighbours' counts and shares take in part of that weight.", "The empty d shell of Ba is projected on for the shares, and not for the counts.", "The d shells of Ba and Y are wide enough to take in part of the neighbours' states, so their weight in the filled states and at the Fermi level can be too high.", "These states are calculated without spin–orbit coupling, which would split Ba 5p.", "The remaining notes are on the crystal's structure and ground state.", "r²SCAN binds monovalent Cu in oxides too weakly against divalent Cu and the metal, by about 0.1 eV for each Cu atom in our test against measurement. So it makes Cu₂O unstable against CuO and Cu, though the real one is stable.", "Without a U, r²SCAN can turn an insulating oxide or halide with moments into a metal.", "r²SCAN can give a metal moments that are too large, or that the real one lacks, and can choose the wrong order."], "structure": {"cell": {"a": 5.458, "b": 8.583, "c": 12.36, "alpha": 74.02, "beta": 77.49, "gamma": 72.55}, "sites": [["Ba", "2i", 0.1105, 0.1085, 0.6913], ["Ba", "2i", 0.238, 0.2365, 0.308], ["Ba", "2i", 0.4385, 0.4384, 0.6843], ["Y", "1a", 0, 0, 0], ["Y", "2i", 0.334, 0.334, 0.9982], ["Cu", "1g", 0, 0.5, 0.5], ["Cu", "2i", 0.12, 0.62, 0.1399], ["Cu", "2i", 0.2103, 0.7129, 0.8627], ["Cu", "2i", 0.3548, 0.8222, 0.5002], ["Cu", "2i", 0.452, 0.9549, 0.1376], ["O", "2i", 0.0396, 0.5402, 0.8791], ["O", "2i", 0.053, 0.5527, 0.3419], ["O", "2i", 0.1271, 0.1271, 0.1196], ["O", "2i", 0.2097, 0.2072, 0.8762], ["O", "2i", 0.2573, 0.7926, 0.6516], ["O", "2i", 0.2919, 0.7931, 0.1211], ["O", "2i", 0.3225, 0.3345, 0.5001], ["O", "2i", 0.3575, 0.8942, 0.3489], ["O", "2i", 0.3734, 0.8738, 0.8788], ["O", "2i", 0.4606, 0.4583, 0.1224]], "relaxed_in": "r²SCAN", "starting_structure": "a calculated one from the Materials Project"}, "values": {"filled_shells": {"Ba 5p": {"electrons_per_atom": 5.9, "centre_eV": -11.37, "lower_mark_eV": -11.7, "upper_mark_eV": -10.2}, "Y 4d": {"electrons_per_atom": 1.2, "centre_eV": -3.71, "lower_mark_eV": -6.0, "upper_mark_eV": -1.6}, "Cu 3d": {"electrons_per_atom": 9.2, "centre_eV": -2.7, "lower_mark_eV": -4.9, "upper_mark_eV": -0.9}, "O 2p": {"electrons_per_atom": 5.2, "centre_eV": -2.91, "lower_mark_eV": -5.4, "upper_mark_eV": -0.8}}, "states_at_the_fermi_level_per_eV_per_atom": 0.14, "mean_states_per_eV_per_atom_in_ranges_from_the_fermi_level": {"−1.5 to 0 eV": 0.85, "−0.3 to 0 eV": 0.15, "0 to 0.3 eV": 0.14, "0 to 1.5 eV": 0.12}, "shares_at_the_fermi_level_percent": {"O 2p": 54, "Cu 3d": 36, "Ba 5d": 3, "the rest": 7}, "states_at_the_fermi_level_per_eV_per_atom_of_its_element": {"Ba 5d": 0.027, "Y 4d": 0.004, "Cu 3d": 0.21, "O 2p": 0.14}}, "ground_state": {"method": "r²SCAN", "program": "our DFT code", "energy_above_hull_meV_per_atom": 12, "magnetic_order": "ferrimagnetic"}, "notes_on_the_results": {"notes": ["Within 1.5 eV of the Fermi level the density of states, per eV and atom and averaged over about 0.1 eV, is highest (1.44) at the lower end of that range. Within 1.5 eV of the Fermi level it is lowest (0.058) at +0.45 eV.", "The remaining notes are on the crystal's structure and ground state.", "Another structure of this formula, one from OQMD in space group Pmmm, lies 7 meV per atom below the crystal."]}, "run_times": {"this_property": ["Our DFT code, r²SCAN single point with density of states, 2 runs (76 atoms, 63 k-points, 390-point k-mesh for the density of states, spin-polarised): 94 min to 1.8 h each on 16 vCPUs (Intel Xeon).", "Of these, the runs added for the analysis of the shells (methods run: r²SCAN) used 25 vCPU-hours.", "Of these, the runs added for the analysis of the Fermi level (methods run: r²SCAN) used 29 vCPU-hours.", "A calculation may also rest on runs that weren't added for it."]}}